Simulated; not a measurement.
{"what": "The least recoil energy that knocks O off a surface, as in sputtering and in the ion step of plasma atomic layer etching", "surface": "a rearranged form of bare monoclinic HfO₂(001)", "kick": "It's given to the O atom, along the outward normal.", "series": "Other records change the material, its ending, the modifier, its coverage, the kicked atoms or the angle.", "method": "Born–Oppenheimer molecular dynamics in plane-wave PAW DFT, with r²SCAN in VASP, a cutoff of 400 eV and no dipole correction. It has Γ alone, Gaussian smearing of 0.08 eV, whose free energy it follows, and the PAW files Hf_pv and O.", "search": "The kicked atoms are given one common velocity, and the rest start still, at 0 K. Velocity Verlet moves them on VASP's forces, with no thermostat and a time step that keeps each move under about 0.1 Å. As bonds stretch, the electrons are solved again from spin-polarised starts, and a lower state is taken. A trial near the threshold then goes back to about where that state became the lower. The energy that it still gains is added to the outward motion of the kicked atoms and their ligands. A trial ends once the leading atom has turned back, or has come clear, with whatever it carries, by 2.5 Å more than the covalent radii's sum and at least 4 Å, or by 0.8 Å less once it's over the whole slab and pulled by under 0.2 eV/Å. One that does neither in 1.6 ps or 700 steps, or that nears the slab's next image, counts as not leaving. One that is clear counts as leaving if it has energy to spare. That is its kinetic energy along the normal, less the binding that remains and the numerical drift of the total energy, of which a hot molecule, or one with atoms that weren't kicked, is charged only its rise's share. The binding comes from the slab and the fragment calculated apart, each neutral and as it stands. Kicks are tried until one that takes it off and one that doesn't lie within 6%. That assumes that a stronger kick never does less, which can fail where the atom runs into others or can take them with it. Where that seemed likely, a weaker kick was tried too.", "limits": "This is one site and one direction, and counts only the first flight. What leaves is taken to be neutral, and the electrons stay in their lowest state that was found. Their total spin is free to change, which a real flight may be too quick for, and would then cost more. There are no vibrations, which would spread the threshold, and no spin–orbit coupling, which would lower it for a heavy open-shell atom. It isn't the ion energy at which sputtering begins, since an ion passes on only part of its energy, and that has to be turned outwards.", "check_against_measurements": "Three thresholds in r²SCAN were checked against electron-beam damage. A threshold's largest part is the energy to free an atom, which was checked by 24 elements' cohesive energies, without zero-point or spin–orbit terms. In r²SCAN those are a mean of 0.36 eV (6%) off, and the differences between elements 0.51 eV (25%), of which 94% have the right sign. The three thresholds meet the marks that were set beforehand, and those differences miss theirs, of 20%. Neither check has a surface of this sort, so it's unchecked.", "slab": "Hf₃₂O₆₄, over 106 Å². The slab was cut from the bulk crystal, with 4 trilayers, of which the lowest is held. Its back is bare and relaxed. All that, and any count in its name, describes the surface as it was first made. A further search with nothing added, on learned potentials and then in DFT, found a rearranged form, which is the start here. Its energy against the first, in eV a cell, is -0.35 in r²SCAN+rVV10, -0.07 in RPBE and -0.15 in rev-vdW-DF2. Back bonds broken: 2 Hf–O. New ones: 2 Hf–O. A real surface needn't have this form. Its lattice is r²SCAN+rVV10's, from our DFT code. Its free atoms were relaxed in r²SCAN in VASP, to a largest force of 0.04 eV/Å.", "threshold_in_r²SCAN": {"eV": 13.5, "between_eV": [13.17, 13.89], "found": "as the middle of those two kicks, to within 2.7%", "the_O_leaves_just_above_it_as": "O", "ratio_to_the_frozen_removal_energy": 1.39}, "the_kicked_atoms": {"about": "In r²SCAN, before the kick. Bonds are judged by distance, up to 1.25 times the covalent radii's sum, but none is counted between a compound's cations, and only one for an H on a non-metal. Bader's charges scatter by about 0.1 e between like atoms.", "kicked_mass_Da": 16.0, "depth_of_the_O_under_the_highest_atom_Å": 2.13, "bonds_to_the_rest_Å": {"O–Hf": [2.09, 2.16, 2.25, 2.46]}, "in_the_way": "Going straight, a kicked O would pass 1.80 Å from Hf 85. They're 2.09 Å apart at rest, and their covalent radii sum to 2.41. So it probably has to squeeze past, and the threshold may not be a measure of its bonds alone.", "Bader_charges_e": {"the_kicked_O": -1.36, "mean_of_the_atoms_that_hold_it": {"Hf": 2.58}}, "the_slab's_gap_on_these_k_points_eV": 4.29}, "frozen_removal_energy": {"about": "The energy to take the kicked atoms far away with every atom frozen, theirs and the slab's, as single points on the r²SCAN structure. The slab and the free atoms are each neutral, and each the lowest that a few starting spins led to. The other methods start from r²SCAN's electronic states, and only rVV10 has long-range dispersion. Nothing relaxes, so it's more than a desorption energy.", "eV": {"r²SCAN": 9.7, "r²SCAN+rVV10": 9.82, "PBEsol": 9.89, "RPBE": 8.82, "HSE06": 9.29}, "the_methods": "agree that it costs energy", "spread_eV": 1.06, "spread_%_of_r²SCAN's": 10.9, "moments_in_r²SCAN_μB": {"free O": 2, "the slab that is left": 0.0}}, "trials_in_r²SCAN": [{"kick_eV": 13.17, "outcome": "the O turned back", "after_fs": 114, "steps_calculated": 66, "highest_rise_Å": 4.44, "gained_by_changes_of_spin_state_eV": 0.01, "drift_of_the_total_energy_%_of_the_kick": 1.3}, {"kick_eV": 13.89, "outcome": "O leaves", "after_fs": 85, "steps_calculated": 66, "highest_rise_Å": 5.17, "kinetic_energy_along_the_normal_eV": 0.71, "binding_that_remains_eV": 0.17, "spare_eV": 0.36, "gained_by_changes_of_spin_state_eV": 0.05, "drift_of_the_total_energy_%_of_the_kick": 1.3}], "the_slowest_flight_that_left": {"about": "In r²SCAN, after the kick of 13.89 eV. The rise, the kinetic energy and the pull are along the normal, for the centre of mass of the kicked atoms with any ligands that hung on them, less any that have broken away. Their moment is that within the PAW spheres, which hold only part of it.", "columns": ["fs", "rise_Å", "kinetic_energy_eV", "the_cell's_potential_energy_eV", "pull_back_eV_per_Å", "moment_μB"], "rows": [[4.23, 0.54, 12.6, 1.29, 4.17, 0.0], [8.79, 1.07, 10.25, 3.44, 4.11, 0.0], [12.97, 1.52, 8.54, 4.74, 3.88, 0.0], [18.6, 2.05, 6.2, 6.44, 4.9, 0.0], [25.14, 2.58, 4.82, 7.69, 2.65, 0.72], [31.26, 3.01, 3.63, 8.51, 2.8, 0.89], [39.92, 3.53, 2.31, 9.88, 2.2, 1.01], [50.64, 4.03, 1.45, 10.9, 1.27, 1.19], [63.73, 4.52, 0.98, 11.47, 0.68, 1.34], [79.03, 5.01, 0.74, 11.52, 0.3, 1.41]], "hardest_pull_eV_per_Å": 4.9, "at_a_rise_of_Å": 2.05, "as_O_comes_clear": {"angle_from_the_normal_deg": 25, "kinetic_energy_of_its_sideways_motion_eV": 0.16, "kinetic_energy_of_the_slab_eV": 1.63, "largest_move_of_an_atom_of_the_slab_Å": 0.4}}, "least_energy_of_a_particle_that_could_give_the_kick": {"about": "By the kinematics of one elastic head-on collision, from the r²SCAN threshold. They hold only for one direct hit from behind the atom, as by an electron that has crossed a thin foil, and aren't thresholds for a plasma's ions.", "an_ion_eV": {"He": 21.1, "Ne": 13.7, "Ar": 16.6, "Kr": 25.1, "Xe": 34.9}, "an_electron_keV": 90.6}, "tests_of_the_method": {"The frozen removal energy in r²SCAN on a shifted 2×2 mesh": {"eV": 9.74, "difference_eV": 0.04, "difference_%": 0.4}, "The frozen removal energy in r²SCAN with harder or semicore PAW files at 600 eV": {"eV": 9.63, "difference_eV": -0.07, "difference_%": -0.7}}, "structure": {"about": "In Å, with atoms counted from 0.", "cell": [[10.179, 0.0, 0.0], [0.0, 10.368, 0.0], [0.0, 0.0, 24.0]], "symbols": ["O", "O", "O", "O", "O", "O", "O", "O", "Hf", "Hf", "Hf", "Hf", "Hf", "Hf", "Hf", "Hf", "O", "O", "O", "O", "O", "O", "O", "O", "O", "O", "O", "O", "O", "O", "O", "O", "Hf", "Hf", "Hf", "Hf", "Hf", "Hf", "Hf", "Hf", "O", "O", "O", "O", "O", "O", "O", "O", "O", "O", "O", "O", "O", "O", "O", "O", "Hf", "Hf", "Hf", "Hf", "Hf", "Hf", "Hf", "Hf", "O", "O", "O", "O", "O", "O", "O", "O", "O", "O", "O", "O", "O", "O", "O", "O", "Hf", "Hf", "Hf", "Hf", "Hf", "Hf", "Hf", "Hf", "O", "O", "O", "O", "O", "O", "O", "O"], "positions": [[4.043, 3.686, 2.0], [4.043, 8.87, 2.0], [9.132, 3.686, 2.0], [9.132, 8.87, 2.0], [1.29, 1.035, 2.263], [1.29, 6.219, 2.263], [6.38, 1.035, 2.263], [6.38, 6.219, 2.263], [2.806, 4.949, 2.895], [2.806, 10.134, 2.895], [7.896, 4.949, 2.895], [7.896, 10.134, 2.895], [0.106, 2.399, 3.099], [0.106, 7.583, 3.099], [5.196, 2.399, 3.099], [5.196, 7.583, 3.099], [1.55, 3.67, 3.667], [1.55, 8.854, 3.667], [6.64, 3.67, 3.667], [6.64, 8.854, 3.667], [3.633, 1.3, 3.998], [3.633, 6.484, 3.998], [8.723, 1.3, 3.998], [8.723, 6.484, 3.998], [3.912, 3.978, 4.606], [3.924, 9.162, 4.564], [9.001, 3.978, 4.606], [9.013, 9.162, 4.564], [0.869, 1.602, 4.998], [0.864, 6.782, 4.985], [5.958, 1.602, 4.998], [5.954, 6.782, 4.985], [2.46, 2.815, 5.476], [2.488, 7.969, 5.442], [7.55, 2.815, 5.476], [7.578, 7.969, 5.442], [4.746, 0.224, 5.813], [4.756, 5.418, 5.831], [9.835, 0.224, 5.813], [9.846, 5.418, 5.831], [1.223, 4.16, 6.31], [1.236, 9.35, 6.271], [6.313, 4.16, 6.31], [6.325, 9.35, 6.271], [3.172, 1.286, 6.74], [3.181, 6.447, 6.682], [8.262, 1.286, 6.74], [8.27, 6.447, 6.682], [3.55, 3.797, 7.217], [3.622, 9.006, 7.095], [8.64, 3.797, 7.217], [8.712, 9.006, 7.095], [0.409, 0.97, 7.692], [0.482, 6.195, 7.665], [5.498, 0.97, 7.692], [5.572, 6.195, 7.665], [2.058, 4.954, 8.1], [2.088, 10.117, 8.031], [7.147, 4.954, 8.1], [7.177, 10.117, 8.031], [4.263, 2.328, 8.52], [4.441, 7.672, 8.468], [9.352, 2.328, 8.52], [9.53, 7.672, 8.468], [0.648, 3.675, 8.946], [0.976, 8.774, 8.95], [5.738, 3.675, 8.946], [6.066, 8.774, 8.951], [2.6, 1.273, 9.382], [2.944, 6.477, 9.28], [7.69, 1.273, 9.382], [8.033, 6.477, 9.28], [3.003, 3.954, 9.874], [3.402, 9.122, 9.684], [8.092, 3.953, 9.874], [8.492, 9.122, 9.684], [4.97, 1.571, 10.419], [5.27, 6.892, 10.379], [-0.12, 1.571, 10.419], [0.181, 6.892, 10.379], [1.342, 2.935, 10.816], [1.953, 7.867, 10.71], [6.431, 2.935, 10.816], [7.042, 7.867, 10.71], [3.332, 0.435, 11.088], [4.04, 5.427, 10.933], [8.422, 0.435, 11.088], [9.13, 5.427, 10.933], [0.298, 4.252, 11.767], [2.04, 9.466, 11.823], [5.388, 4.252, 11.767], [7.13, 9.466, 11.823], [2.504, 1.904, 12.008], [2.81, 6.518, 11.916], [7.593, 1.904, 12.008], [7.899, 6.518, 11.916]], "held_atoms": [0, 1, 2, 3, 4, 5, 6, 7, 8, 9, 10, 11, 12, 13, 14, 15, 16, 17, 18, 19, 20, 21, 22, 23], "kicked_atoms": [72], "direction_of_the_kick": [0, 0, 1], "moves_of_over_0.2_Å_by_the_end_of_the_trial_at_13.89_eV": {"O 72": [-0.48, 0.79, 5.17], "Hf 80": [-0.02, 0.01, 0.32], "Hf 85": [0.03, 0.02, 0.32], "O 88": [-0.24, -0.19, 0.16], "O 90": [0.3, 0.26, -0.04], "O 92": [-0.19, -0.22, 0.16], "O 93": [0.22, 0.23, 0.09]}}, "run_times": ["r²SCAN relaxation in VASP (96 atoms): 519 s on 16 vCPUs (AMD EPYC).", "single point in VASP (r²SCAN), 7 runs (95 to 96 atoms): 204 to 1,171 s each on 16 vCPUs (AMD EPYC).", "single points of a free atom or molecule in VASP, in several spin states (r²SCAN), 2 runs (1 atoms): 37 to 46 s each on 16 vCPUs (AMD EPYC).", "a leg of a r²SCAN trajectory in VASP, 6 runs (96 atoms): 1,172 to 5,844 s each on 16 vCPUs (AMD EPYC).", "single points in VASP (r²SCAN, r²SCAN+rVV10, PBEsol, RPBE), 2 runs (95 to 96 atoms): 193 to 263 s each on 16 vCPUs (AMD EPYC).", "single points of a free atom or molecule in VASP, in several spin states (r²SCAN, r²SCAN+rVV10, PBEsol, RPBE) (1 atoms): 45 s on 16 vCPUs (AMD EPYC).", "r²SCAN single point in VASP, with Bader's charges by critic2 (96 atoms): 201 s on 16 vCPUs (AMD EPYC).", "single points in VASP (r²SCAN, HSE06), 2 runs (95 to 96 atoms): 851 to 909 s each on 16 vCPUs (AMD EPYC, Intel Xeon).", "single points of a free atom or molecule in VASP, in several spin states (r²SCAN, HSE06) (1 atoms): 55 s on 16 vCPUs (AMD EPYC)."]}